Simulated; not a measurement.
{"formula": "C22H24Cd2N10O12S2", "space_group": "P-1", "property": "relaxed structure and formation energy", "method": {"name": "r²SCAN+rVV10", "program": "dft", "known_error": "On molecular and organic crystals with hydrogen in our tests, none with a Hubbard U, it put 14 formation energies 0.1 eV per atom below their measured enthalpies, and made volumes 5% too small, on average. Its competing phases and elements may have used any of our builds. Put on one zero, their energies agreed within 0.13 meV per atom in nine of ten, but about one magnetic run in fifty ended in another state."}, "notes": ["The hull is built from a list of measured and predicted phases of these elements, in the same method. Most of those were relaxed by a learned potential and then loosely by DFT, which in a few left the potential's cell as it was.", "The formation energy leaves out zero-point energy, which matters with so much hydrogen.", "An organic compound can lie far above the hull and still keep, since its bonds change only over high barriers.", "The groups are judged by their atoms' distances, and leave out bonds to metals.", "A label such as C1 counts that element's sites, in the structure's order.", "The formation energy is relative to hcp Cd, graphite, O₂ molecules, N₂ molecules, H₂ molecules and orthorhombic S₈.", "Our list of phases has no other structure of this formula, so none was compared.", "The gap in r²SCAN+rVV10 is typically 20 to 30% too narrow, by our tests."], "structure": {"cell": {"a": 8.754, "b": 9.49, "c": 9.756, "alpha": 74.52, "beta": 79.7, "gamma": 76.89}, "sites": [["Cd", "2i", 0.0638, 0.1218, 0.1173], ["C", "2i", 0.1622, 0.5868, 0.5465], ["C", "2i", 0.19, 0.0533, 0.428], ["C", "2i", 0.2149, 0.4081, 0.1599], ["C", "2i", 0.2453, 0.2771, 0.2856], ["C", "2i", 0.2827, 0.0534, 0.5288], ["C", "2i", 0.3024, 0.63, 0.4584], ["C", "2i", 0.3438, 0.2834, 0.3805], ["C", "2i", 0.3615, 0.171, 0.5041], ["C", "2i", 0.3567, 0.3054, 0.9112], ["C", "2i", 0.4121, 0.9032, 0.0807], ["C", "2i", 0.4283, 0.1443, 0.9634], ["O", "2i", 0.0653, 0.2859, 0.7361], ["O", "2i", 0.0755, 0.8722, 0.2727], ["O", "2i", 0.0984, 0.0627, 0.8751], ["O", "2i", 0.1709, 0.7454, 1.0052], ["O", "2i", 0.1892, 0.7679, 0.7763], ["O", "2i", 0.3925, 0.656, 0.8904], ["N", "2i", 0.0296, 0.1624, 0.778], ["N", "2i", 0.1704, 0.1628, 0.3092], ["N", "2i", 0.2539, 0.7218, 0.8911], ["N", "2i", 0.3423, 0.0456, 0.0443], ["N", "2i", 0.4155, 0.6624, 0.3875], ["H", "2i", 0.0601, 0.6392, 0.4888], ["H", "2i", 0.1122, 0.4887, 0.1913], ["H", "2i", 0.1298, 0.9618, 0.4408], ["H", "2i", 0.1468, 0.6225, 0.6465], ["H", "2i", 0.174, 0.4661, 0.5705], ["H", "2i", 0.2935, 0.9616, 0.6225], ["H", "2i", 0.3147, 0.4659, 0.1293], ["H", "2i", 0.3403, 0.825, 0.1465], ["H", "2i", 0.3382, 0.3245, 0.7993], ["H", "2i", 0.4065, 0.375, 0.3565], ["H", "2i", 0.4375, 0.1759, 0.5783], ["H", "2i", 0.4391, 0.3755, 0.9129], ["S", "2i", 0.1668, 0.3769, 0.9986]], "relaxed_in": "r²SCAN+rVV10", "before_relaxation": {"source": "a measured one from the Crystallography Open Database", "space_group": "P-1", "cell": {"a": 8.739, "b": 9.603, "c": 10.239, "alpha": 73.76, "beta": 79.78, "gamma": 77.53}, "sites": [["Cd", "2i", 0.0652, 0.1175, 0.1145], ["C", "2i", 0.1771, 0.595, 0.5468], ["C", "2i", 0.188, 0.0511, 0.4118], ["C", "2i", 0.213, 0.4049, 0.1518], ["C", "2i", 0.2396, 0.276, 0.2756], ["C", "2i", 0.2703, 0.0564, 0.5115], ["C", "2i", 0.3163, 0.636, 0.4566], ["C", "2i", 0.3279, 0.2868, 0.3703], ["C", "2i", 0.3422, 0.1767, 0.4902], ["C", "2i", 0.3593, 0.3037, 0.9176], ["C", "2i", 0.411, 0.9024, 0.0752], ["C", "2i", 0.4295, 0.143, 0.9659], ["O", "2i", 0.0615, 0.2926, 0.7406], ["O", "2i", 0.076, 0.8668, 0.2638], ["O", "2i", 0.0917, 0.0724, 0.8778], ["O", "2i", 0.1743, 0.7463, 0.9931], ["O", "2i", 0.1821, 0.7768, 0.776], ["O", "2i", 0.3881, 0.6591, 0.8778], ["N", "2i", 0.0273, 0.1694, 0.7836], ["N", "2i", 0.1713, 0.1582, 0.2953], ["N", "2i", 0.2514, 0.7263, 0.8824], ["N", "2i", 0.3411, 0.044, 0.0421], ["N", "2i", 0.4257, 0.6676, 0.3848], ["H", "2i", 0.0859, 0.6346, 0.4991], ["H", "2i", 0.1271, 0.4774, 0.1799], ["H", "2i", 0.1411, 0.9691, 0.425], ["H", "2i", 0.1644, 0.6335, 0.6258], ["H", "2i", 0.1887, 0.4895, 0.5753], ["H", "2i", 0.2776, 0.9811, 0.5915], ["H", "2i", 0.307, 0.4496, 0.127], ["H", "2i", 0.3513, 0.8321, 0.1274], ["H", "2i", 0.352, 0.3241, 0.8204], ["H", "2i", 0.3774, 0.3677, 0.3537], ["H", "2i", 0.3996, 0.1837, 0.5556], ["H", "2i", 0.4335, 0.361, 0.9274], ["S", "2i", 0.1687, 0.3716, 0.9995]]}}, "values": {"formation_energy_eV_per_atom": -0.169, "energy_above_hull_meV_per_atom": 447, "cohesive_energy_eV_per_atom": 4.57, "band_gap_eV": 3.27, "gap_is_direct": true, "least_direct_gap_eV": 3.27, "density_g_per_cm3": 2.0, "volume_Å3_per_atom": 10.48, "magnetic_order": "none", "covalent_groups_of_non_metals_per_formula_unit": {"C2H3N": 2, "C18H18N4S2": 1, "NO3": 4}, "dimensions_of_bonding": 1, "is_polar": false, "nearest_neighbours_Å": {"C–H": 1.08, "C–N": 1.15, "O–N": 1.23, "C–S": 1.8, "Cd–N": 2.39}, "neighbours": {"Cd": "2 N at 2.39 and 2.41 Å, 5 O at 2.40 to 2.52 Å and 1 S at 2.67 Å [2 more N at 2.84 to 2.87 Å]", "C1": "3 H at 1.09 Å and 1 C at 1.44 Å", "C2 and C10": "1 H at 1.08 Å, 1 N at 1.33 to 1.34 Å and 1 C at 1.38 to 1.39 Å (N–C–C 122 to 123°)", "C3 and C9": "2 H at 1.09 to 1.10 Å (106 to 107° apart), 1 C at 1.50 to 1.51 Å and 1 S at 1.80 to 1.81 Å (C–C–S 118 to 119°)", "C4 and C11": "1 N at 1.33 to 1.34 Å and 2 C at 1.39 to 1.51 Å", "C5, C7 and C8": "1 H at 1.08 Å and 2 C at 1.38 to 1.39 Å (C–C–C 118 to 119°)", "C6": "1 N at 1.15 Å and 1 C at 1.44 Å (N–C–C 179°)", "O1 and O6": "1 N at 1.23 Å", "O2, O4 and O5": "1 N at 1.26 to 1.27 Å and 1 Cd at 2.40 to 2.48 Å (N–O–Cd 93 to 96°)", "O3": "1 N at 1.27 Å and 2 Cd at 2.47 and 2.52 Å", "N1 and N3": "3 O at 1.23 to 1.27 Å", "N2 and N4": "2 C at 1.33 to 1.34 Å (119° apart) and 1 Cd at 2.39 to 2.41 Å", "N5": "1 C at 1.15 Å", "H1, H2, H3, H4, H5, H6, H7, H8, H9, H10, H11 and H12": "1 C at 1.08 to 1.10 Å", "S": "2 C at 1.80 and 1.81 Å (103° apart) and 1 Cd at 2.67 Å"}, "lowest_mixture_of_other_formulas": [{"formula": "NH4HCO3", "space_group": "Pccn", "share_of_atoms": 0.417, "formation_energy_eV_per_atom": -0.965, "structure_is_from": "the Materials Project"}, {"formula": "C", "share_of_atoms": 0.243}, {"formula": "NH4CH2O2N", "space_group": "Ibam", "share_of_atoms": 0.229, "formation_energy_eV_per_atom": -0.731, "structure_is_from": "the Materials Project"}, {"formula": "N2", "space_group": "P4_2/mnm", "share_of_atoms": 0.056, "formation_energy_eV_per_atom": -0.047, "structure_is_from": "the Materials Project"}, {"formula": "CdS", "space_group": "P6_3mc", "share_of_atoms": 0.056, "formation_energy_eV_per_atom": -0.786, "structure_is_from": "the Materials Project"}], "energy_above_that_mixture_meV_per_atom": 447}, "measured": ["Measured at 158 K: a = 8.739 Å, b = 9.603 Å, c = 10.239 Å, α = 73.76°, β = 79.78° and γ = 77.53° (Inorganic Chemistry, 2005; COD 4308973). The relaxed volume is 5.6% smaller. In the measured cell, the relaxed fractional coordinates put every atom but H within 0.23 Å of its measured place, and every H within 0.42 Å. A measured place of H is often rough, above all where it was found with X-rays, which hardly see H and put it too near the atom that it is bonded to."], "notes_on_the_results": {"notes": ["DFT reaches this structure both by itself and after a learned potential has taken the relaxation's first steps. No distortion of lower symmetry was looked for, except any that an order of spins or orbitals brings, so the crystal may be unstable against one.", "Its volume ends 6% smaller than in the measured structure from which it began. The calculation leaves out thermal and zero-point expansion.", "Through its 5 O and 1 S, Cd shares edges with 1 Cd and 2 N, and a corner with 1 N. Through its 3 O, N1 shares an edge with 1 Cd, and a corner with 1 Cd. Through its 3 O, N3 shares an edge with 1 Cd. That count leaves out C.", "The strongest bonds, judged by their lengths, form chains and separate C₂H₃N groups, and the shortest contact between those is O–H at 2.23 Å. Between atoms other than H it is C–O at 3.08 Å.", "No moments survive from a start with parallel spins.", "The band gap is direct, at the zone-boundary point k = (0, 0.5, 0). The conduction bands are as low at the zone-boundary point k = (0.5, 0, 0), to within 0.01 eV. Here k is in the reciprocal axes of the conventional cell."]}, "run_times": {"relaxation_and_ground_state": ["The learned potential PET-MAD, first guess at the structure, which DFT may not use (72 atoms): 64 s on 4 vCPUs (AMD EPYC).", "r²SCAN+rVV10 single point, 2 runs (72 atoms, 12 k-points, spin-polarised): 20 to 22 s each on 16 vCPUs (AMD EPYC).", "r²SCAN+rVV10 relaxation, 4 runs (72 atoms): from 18 s (12 k-points, 2 steps) to 74 s (8 k-points, 16 steps) on 16 vCPUs (AMD EPYC), summing to 3.2 min.", "r²SCAN+rVV10 single point with band energies, 2 runs (72 atoms, 12 k-points): 23 s (bands at 70 k-points) and 24 s (bands at 30 k-points) on 16 vCPUs (AMD EPYC).", "Together these used 80 vCPU-minutes."]}}